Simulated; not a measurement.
{"formula": "Ba2Mg4In3Ga", "space_group": "P-4m2", "property": "electric field gradients and quadrupole couplings", "method": {"name": "r²SCAN", "program": "dft", "known_error": "In our tests on 74 crystals, 83 quadrupole couplings of various elements lay typically 10% from the measured ones, and within 25% four times in five, though small ones can be far off."}, "notes": ["The gradients are for atoms at rest. Vzz is the tensor's principal value of largest size. A coupling is the size of eQVzz/h, for the isotope's tabulated quadrupole moment Q (Stone, IAEA, INDC(NDS)-0833, 2021). A site's number counts its element's sites in the structure's order.", "Spin–orbit coupling is left out, which can move the gradients at and beside In. In our tests it moved some heavy elements' by next to nothing, and Bi's in Bi₂Se₃ by over half."], "values": {"sites": {"Ba": {"Vzz_1e21_V_per_m2": 2.94, "asymmetry": 0.2, "isotope": "137Ba", "quadrupole_coupling_size_MHz": 16.8, "highest_NQR_line_MHz": 8.43}, "Mg1": {"Vzz_1e21_V_per_m2": -0.08, "asymmetry": 0.0, "isotope": "25Mg", "quadrupole_coupling_size_MHz": 0.4, "highest_NQR_line_MHz": 0.12}, "Mg2": {"Vzz_1e21_V_per_m2": -0.07, "asymmetry": 0.0, "isotope": "25Mg", "quadrupole_coupling_size_MHz": 0.351, "highest_NQR_line_MHz": 0.105}, "Mg3": {"Vzz_1e21_V_per_m2": 0.2, "asymmetry": 0.48, "isotope": "25Mg", "quadrupole_coupling_size_MHz": 0.964, "highest_NQR_line_MHz": 0.278}, "In1": {"Vzz_1e21_V_per_m2": -11.8, "asymmetry": 0.0, "isotope": "115In", "quadrupole_coupling_size_MHz": 221, "highest_NQR_line_MHz": 36.9}, "In2": {"Vzz_1e21_V_per_m2": 0.46, "asymmetry": 0.03, "isotope": "115In", "quadrupole_coupling_size_MHz": 8.58, "highest_NQR_line_MHz": 1.43}, "Ga": {"Vzz_1e21_V_per_m2": -6.11, "asymmetry": 0.0, "Vzz_axis": "along c", "isotope": "69Ga", "quadrupole_coupling_size_MHz": 25.2, "highest_NQR_line_MHz": 12.6}}}, "structure": {"cell": {"a": 4.872, "c": 12.26}, "sites": [["Ba", "2g", 0, 0.5, 0.2561], ["Mg", "1a", 0, 0, 0], ["Mg", "1b", 0.5, 0.5, 0], ["Mg", "2g", 0, 0.5, 0.6258], ["In", "1c", 0.5, 0.5, 0.5], ["In", "2g", 0, 0.5, 0.8632], ["Ga", "1d", 0, 0, 0.5]], "relaxed_in": "r²SCAN", "starting_structure": "a calculated one from the Alexandria database"}, "ground_state": {"method": "r²SCAN", "program": "dft", "energy_above_hull_meV_per_atom": 67, "magnetic_order": "none"}, "notes_on_the_results": {"notes": ["By Löwdin's projections, Ga's p orbital along the axis of Vzz holds 1.02 electrons, and the two across it 0.77 each on average. These counts move charge from anions to cations, so they compare only between sites with like neighbours, and to about 0.03 electron. In our tests such counts followed large changes of a gradient, but not always those of about 10%.", "At Ba, Mg1, Mg2, Mg3, In1 and In2, a coarser mesh of k-points may change the gradient by up to a quarter, or by 0.04 × 10²¹ V/m² where it is small."]}, "run_times": {"this_property": ["r²SCAN single point with electric field gradients, 2 runs (10 atoms): 9 s (648 k-points) and 13 s (1,352 k-points) on 16 vCPUs (AMD EPYC).", "r²SCAN single point (10 atoms, 294 k-points): 37 s on 4 vCPUs (Intel Xeon).", "Together these used 8.3 vCPU-minutes."]}}